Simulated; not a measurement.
{"formula": "K2PmScSe4", "space_group": "P2/m", "property": "refractive index and optical absorption", "method": {"name": "r²SCAN+rVV10 by independent particles, moved to HSE06's gap, without excitons, local fields, phonons or spin–orbit coupling", "program": "our DFT code", "known_error": "We have no test with 4f electrons held in the core, and in our tests on 54 other crystals with direct gaps over 1.2 eV, it missed the refractive index measured below the gap by 3% on average."}, "notes": ["The 4f electrons of Pm are held in the core, so every transition from or to them is missing, and the real crystal can absorb light below these onsets.", "The onsets share the error of HSE06's gap. In our tests on six semiconductors with 4f electrons in the core, HSE06's gap was narrower than the measured one, mostly an edge of absorption, by 0.35 eV on average and by up to 0.6.", "The remaining notes are on the crystal's structure and ground state.", "Pm is calculated as trivalent, with its 4f electrons held in the core, so their moment and levels are left out. Its PAW file is pslibrary's, regenerated with an added f projector that was set by agreement with VASP.", "The gap in r²SCAN+rVV10 is typically 20 to 30% too narrow, by our tests."], "structure": {"cell": {"a": 7.165, "b": 4.133, "c": 7.915, "beta": 107.52}, "sites": [["K", "1a", 0, 0, 0], ["K", "1e", 0.5, 0.5, 0], ["Pm", "1f", 0, 0.5, 0.5], ["Sc", "1g", 0.5, 0, 0.5], ["Se", "2m", 0.253, 0, 0.7087], ["Se", "2n", 0.2817, 0.5, 0.2991]], "relaxed_in": "r²SCAN+rVV10", "starting_structure": "a calculated one from the Alexandria database"}, "values": {"refractive_index_at_long_wavelengths": 2.36, "electronic_permittivity": 5.57, "refractive_index_at_589_nm": 2.56, "refractive_index_at_589_nm_by_polarisation": {"perpendicular to the ab plane": 2.39, "along b": 2.63, "along a": 2.64}, "birefringence_at_long_wavelengths": 0.168, "birefringence_at_589_nm": 0.255, "abbe_number": null, "onset_of_direct_absorption_at_1_per_μm_eV": 3.09, "onset_above_band_gap_eV": 0.72, "onset_of_direct_absorption_at_10_per_μm_eV": 3.23, "direct_absorption_at_589_nm_per_μm": 0, "efficiency_of_an_ideal_solar_cell_0.5_μm_thick_by_direct_absorption_percent": 3.4}, "ground_state": {"method": "r²SCAN+rVV10", "program": "our DFT code", "energy_above_hull_meV_per_atom": 22, "magnetic_order_without_4f_moments": "none"}, "notes_on_the_results": {"notes": ["Every transition is moved up by 0.55 eV, which makes the least direct gap 2.39 eV, as in HSE06. The band gap in HSE06 is 2.37 eV, and without phonons nothing is absorbed between the two.", "The transition across r²SCAN+rVV10's least direct gap, at Γ, is forbidden or nearly so: its Kane energy 2|p|²/m is under 0.01 eV. The first transition at that point whose mean Kane energy is 1 eV or more lies 0.76 eV higher.", "Direct absorption that is under 1 per μm, but can still matter in a thick piece, begins at the least direct gap of 2.39 eV.", "Some polarisation reaches 1 per μm at 3.03 eV, and at 3.20 eV all of them do, a spread of 0.17 eV. The first polarisation lies along b and the last perpendicular to the ab plane, 90° apart.", "Up to 9 eV, the mean ε₂, smoothed by 0.1 eV, has peaks of 8.8 at 3.5 eV, 6.0 at 5.2 eV, 6.3 at 6.0 eV and 6.7 at 6.8 eV.", "The mean index rises by 0.1992 from 656 to 486 nm, for an Abbe number of 7.8, which doesn't count, since the crystal absorbs at or near those wavelengths.", "Sunlight (AM1.5G) offers 8.0 mA/cm² above the band gap of 2.37 eV, of which a film 500 nm thick on a mirror, with no reflection at its front, absorbs 1.8. With only the radiative loss of a perfect absorber with that gap, a film's efficiency would be 3.4%."]}, "run_times": {"this_property": ["Our DFT code, HSE06 single point with band energies (8 atoms, 50 k-points, bands at 5 k-points): 60 s on 16 vCPUs (AMD EPYC).", "Our DFT code, r²SCAN+rVV10 single point with independent-particle optics (8 atoms, 80 k-points, 103 bands, k·p interpolation between the k-points): 39 s on 4 vCPUs (AMD EPYC).", "Our DFT code, r²SCAN+rVV10 single point with independent-particle optics (8 atoms, 80 k-points, 1 k-point for the optics, 26 empty bands): 18 s on 4 vCPUs (AMD EPYC).", "Together these used 20 vCPU-minutes."]}}